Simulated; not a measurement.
{"formula": "CaCdFeF6", "space_group": "P4_2nm", "property": "effective masses", "method": {"name": "r²SCAN+U without spin–orbit coupling or phonons, as the bare bands' conductivity masses, averaged over each edge's carriers at 300 K", "program": "The DFT code and BoltzTraP2 26.3.1"}, "notes": ["A carrier's mass is the harmonic mean over directions.", "The distance to the next band is the least at one k-point, among the states within 0.1 eV of the edge.", "A density-of-states mass is that of one band with both spins which would hold as many carriers.", "The moments are held in their order, which a real crystal may have lost at 300 K. Another order, even of nearly the same energy, can halve or double a heavy mass.", "Values are capped at 50 mₑ. A heavier mass is only rough, and the interpolation's noise can make it far too light.", "These masses can depend strongly on the U, and with the same U two codes differed by a quarter in one of our tests. Real carriers in such a crystal may hop as small polarons, which are left out.", "The remaining notes are on the crystal's structure and ground state.", "In our tests on five chlorides and bromides, the gap in r²SCAN with a U was up to 1.5 eV too narrow. We have tested no fluoride, whose gap may be several eV too narrow.", "r²SCAN+U can choose the wrong magnetic order, or give one to a crystal that really has none."], "caution": "Some of these results are doubtful; see the notes after them.", "values": {"electron_mass_mₑ": 0.56, "electron_masses_by_direction_mₑ": {"in the ab plane": 0.57, "along c": 0.54}, "electron_density_of_states_mass_mₑ": 0.35, "effective_density_of_conduction_states_at_300_K_per_cm3": 5.2e+18, "conduction_bottom_at": "Γ", "distance_to_the_next_conduction_band_of_its_spin_eV": 1.31, "distance_to_the_conduction_bottom_of_the_other_spin_eV": 0.18, "hole_mass_mₑ": "over 50", "hole_masses_by_direction_mₑ": {"in the ab plane": "over 50", "along c": 36}, "hole_density_of_states_mass_mₑ": 17, "effective_density_of_valence_states_at_300_K_per_cm3": 1.8e+21, "valence_top_at": "A", "distance_to_the_next_valence_band_of_its_spin_eV": 0.0, "distance_to_the_valence_top_of_the_other_spin_eV": 1.9}, "structure": {"cell": {"a": 4.996, "c": 10.363}, "sites": [["Ca", "2a", 0, 0, 0], ["Cd", "2a", 0, 0, 0.3316], ["Fe", "2a", 0, 0, 0.6659], ["F", "4c", 0.1867, 0.1867, 0.5067], ["F", "4c", 0.1897, 0.1897, 0.8247], ["F", "4c", 0.212, 0.212, 0.1666]], "relaxed_in": "r²SCAN+U (U = 2.5 eV on Fe)", "starting_structure": "a calculated one from the Alexandria database"}, "ground_state": {"method": "r²SCAN+U", "program": "dft", "energy_above_hull_meV_per_atom": 52, "magnetic_order": "ferromagnetic", "kind_of_order_is_decided_in_this_method": false}, "notes_on_the_results": {"notes": ["Holes, whose edge lies at A: 120 mₑ in the ab plane and 35.7 along c, with a harmonic mean of 67. Their density-of-states mass, that of one band with both spins which would hold as many carriers as all their valleys do, is 17.1 mₑ. At the edge's own wavevector, the next band of its spin lies 0.08 eV lower. Among the states within 0.1 eV of the edge, that vertical distance falls to zero. The other spin's edge lies about 1.90 eV lower.", "The interpolation failed our checks on a uniform k-mesh of 196 points, so these masses are from one of 576, with any finer points near the band edges.", "A check of the slopes at some points suggests that the interpolation makes the holes about 8% too heavy.", "The remaining notes are on the crystal's structure and ground state.", "The magnetic order is undecided, since the lowest states are too close to rank with confidence.", "The gap depends on the order: in r²SCAN+U and on the same k-points, another state, with opposed spins and no net moment, has a gap that is 0.11 eV wider."], "on_the_method": {"known_error": "We have no test on magnets or on bands as narrow as its holes', whose masses depend strongly on the functional and the U, and whose real carriers often hop as small polarons."}}, "run_times": {"this_property": ["r²SCAN+U single point with band energies, 10 runs (18 atoms, 144 k-points, spin-polarised): from 36 s (bands at 44 k-points) to 2.3 min (bands at 320 k-points) on 16 vCPUs (Intel Xeon), summing to 13 min.", "r²SCAN+U single point with band energies, 2 runs (18 atoms, 144 k-points, bands at 1 k-point, spin-polarised): 56 to 65 s each on 4 vCPUs (Intel Xeon).", "BoltzTraP2, band interpolation and Boltzmann transport, 2 runs (18 atoms, 4 bands): 2 s (97 irreducible k-points) and 5 s (298 irreducible k-points) on 4 vCPUs (AMD EPYC).", "Together these used 3.7 vCPU-hours."]}}